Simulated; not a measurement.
{"material": "amorphous Ge₄₄Se₃₅Te₂₁", "family": "infrared chalcogenide glasses", "design": {"base": "Ge", "second": "Te", "second_percent": 21, "third": "Se", "third_percent": 35, "fourth": null, "fourth_percent": 0}, "nominal_atomic_percent": {"Ge": 44.0, "Se": 35.0, "Te": 21.0}, "method": "One cell of this glass, which learned potentials quenched from the melt and DFT then relaxed. One cell's values scatter about the glass's. The melts were cooled under a load, which was chosen to bring six trial glasses near their measured densities. So fast a quench leaves more disorder than a real glass has, and the composition may really crystallise or unmix. VASP then calculated the cells in r²SCAN+rVV10 at one k-point, without spin. A cell counts as relaxed if no force is over 0.15 eV/Å. A learned potential proposes how the ions follow a strain or a field, and directions in which it slides are pinned. That can leave one cell's modulus a fifth too high. The moduli are Voigt's averages, an upper bound. Neighbours are counted within 0.4 Å of the sum of their covalent radii but not across four-membered rings, and their means are over the atoms. The mean bond length averages each kind of bond's median. The formation energy is from the elements' crystals and molecules, whose runs had their own cutoff and k-meshes, with no correction. The electrons' responses are plain r²SCAN's. The spectrum is of independent electrons on a finer mesh, with the empty bands raised by HSE06's shift. Tauc's line is fitted where α is 100,000 to 400,000 per cm. The index is at 1550 nm, from that spectrum alone. The index leaves out the defects' absorption, below the Tauc gap or under 0.25 eV in r²SCAN. A nearly gapless cell's index can be a fifth from the others'.", "check_against_measurements": {"summary": "Against measurements on chalcogenide films and glasses, this method's mean error, and its root-mean-square error in a change, were: density 3% low and 4% (32 cases, and 1 with no value); Young's modulus 14% low and 20% (32 cases); index 7% high and 11% (18 cases); dielectric constant κ 4% high and 24% (8 cases, and 2 with no value); Tauc gap 22% low and 29% (27 cases). Over amorphous materials of all sorts, they were 1% high and 2% for 50 bond lengths, and 1% high and 13% for 53 coordination numbers. Between like materials the Tauc gap did no better than predicting no change. There were too few cases to judge dielectric constant κ. No formation energy or thermal conductivity was compared.", "properties": {"density": {"bar": "met", "least_change_taken_as_resolved": "10%"}, "Young's modulus": {"bar": "missed, with an error in a change of 20%, against a bar of 13% and 44% for predicting no change", "least_change_taken_as_resolved": "22%"}, "refractive index": {"bar": "missed, with an error in a change of 11%, against a bar of 3.5% and 22% for predicting no change", "least_change_taken_as_resolved": "13%"}, "mean bond length": {"bar": "missed, with an error in a change of 2.7% among films, against a bar of 2% and 22% for predicting no change", "least_change_taken_as_resolved": "4%"}, "mean coordination number": {"bar": "missed, with an error in a change of 13% (15% among films), against a bar of 10% and 69% for predicting no change", "least_change_taken_as_resolved": "17%"}}, "failed": {"Tauc gap, between like materials": "an error in a change of 29%, against a bar of 9% and 24% for predicting no change"}}, "atoms_in_the_cell": {"Ge": 44, "Se": 35, "Te": 21}, "density_g_per_cm3": 5.021, "youngs_modulus_gpa": 25.714, "mean_coordination": 2.86, "mean_bond_length_angstrom": 2.571, "formation_energy_ev_per_atom": -0.076, "static_dielectric_constant": 21.214, "refractive_index": 3.944, "tauc_gap_ev": 0.716, "bulk_modulus_gpa": 19.355, "shear_modulus_gpa": 10.056, "electronic_dielectric_constant": 12.636, "hse06_gap_between_levels_at_gamma_ev": 0.752, "failures": [], "structure_from_the_learned_potential": {"cubic_cell_side_angstrom": 14.135, "positions_angstrom": {"Ge": [[10.435, 10.454, 6.943], [12.343, 13.656, 2.373], [7.925, 5.768, 1.115], [13.449, 1.835, 5.49], [1.663, 6.541, 2.053], [4.322, 7.704, 4.33], [6.243, 6.271, 9.355], [5.605, 9.532, 11.466], [4.964, 2.486, 3.429], [14.01, 6.589, 12.192], [0.418, 7.491, 5.234], [1.835, 9.41, 11.812], [2.896, 8.501, 8.395], [0.614, 0.377, 7.972], [1.499, 4.33, 0.776], [3.399, 4.801, 7.452], [2.281, 3.627, 11.357], [9.89, 8.611, 1.468], [13.076, 13.936, 0.01], [8.801, 7.386, 12.009], [7.569, 0.962, 5.885], [3.795, 0.222, 6.117], [2.743, 12.055, 10.191], [6.026, 0.456, 13.345], [7.948, 4.894, 5.17], [12.807, 12.376, 10.193], [11.309, 5.477, 9.89], [6.609, 11.822, 11.904], [5.241, 3.754, 13.698], [7.341, 11.482, 6.127], [12.629, 1.774, 11.089], [6.573, 8.847, 0.125], [9.909, 13.853, 12.409], [9.065, 13.028, 3.545], [1.543, 5.853, 10.549], [9.861, 3.154, 5.681], [12.79, 8.52, 8.609], [7.882, 3.47, 9.016], [7.219, 0.671, 10.135], [12.718, 5.574, 5.068], [1.937, 14.075, 2.215], [4.843, 13.125, 3.997], [10.814, 5.091, 2.354], [1.645, 10.07, 2.773]], "Se": [[9.379, 4.445, 10.798], [1.247, 0.434, 14.118], [13.6, 4.793, 13.613], [7.52, 8.451, 10.137], [0.209, 13.255, 3.633], [8.462, 12.599, 10.57], [9.495, 12.655, 6.061], [9.263, 1.834, 7.625], [4.781, 7.038, 7.467], [0.821, 10.39, 9.897], [6.686, 6.497, 13.256], [5.143, 13.743, 11.225], [11.96, 1.794, 13.404], [6.361, 11.222, 3.982], [8.067, 5.532, 7.622], [0.454, 8.502, 13.478], [10.943, 0.375, 10.196], [13.085, 3.808, 9.906], [8.894, 9.561, 13.446], [3.128, 11.126, 12.649], [6.337, 0.627, 2.899], [12.033, 3.753, 6.586], [11.898, 7.286, 11.357], [7.6, 7.829, 2.386], [13.985, 7.979, 2.8], [10.371, 6.315, 0.321], [3.185, 5.095, 13.213], [1.342, 2.362, 6.967], [6.909, 12.562, 0.057], [3.582, 12.374, 2.067], [12.576, 0.131, 7.135], [2.642, 1.782, 3.623], [3.238, 7.62, 10.863], [4.178, 1.569, 0.086], [11.132, 6.753, 7.899]], "Te": [[7.961, 1.966, 12.534], [2.029, 12.533, 7.078], [5.157, 4.717, 2.136], [11.091, 11.435, 2.65], [10.846, 10.334, 9.522], [4.761, 10.537, 9.101], [2.408, 5.666, 4.478], [0.951, 6.123, 8.062], [4.37, 3.517, 9.694], [6.094, 13.412, 7.484], [2.643, 9.613, 5.293], [12.321, 11.818, 12.812], [13.115, 4.056, 2.869], [8.222, 9.094, 6.567], [12.752, 9.735, 6.073], [8.871, 3.364, 2.102], [10.406, 6.697, 4.358], [3.569, 8.355, 1.654], [10.613, 1.309, 3.632], [0.781, 0.474, 10.65], [5.748, 3.106, 5.889]]}}, "structure_relaxed_by_dft": {"cubic_cell_side_angstrom": 14.19, "positions_angstrom": {"Ge": [[10.639, 11.079, 7.464], [12.425, 13.625, 2.352], [8.1, 5.955, 0.973], [13.283, 1.882, 5.531], [1.601, 6.529, 2.123], [4.338, 7.633, 4.311], [6.212, 6.35, 9.492], [5.587, 9.517, 11.489], [4.881, 2.525, 3.555], [0.071, 6.36, 12.27], [0.515, 7.858, 5.275], [1.885, 9.363, 11.917], [2.89, 8.573, 8.434], [0.52, 0.421, 7.981], [1.742, 4.273, 0.793], [3.507, 4.711, 7.564], [2.396, 3.517, 11.348], [9.775, 8.852, 1.53], [13.168, 13.956, 0.014], [8.904, 7.553, 11.945], [7.704, 1.025, 5.856], [3.833, 0.15, 6.171], [2.72, 12.078, 10.284], [6.069, 0.417, 13.341], [7.626, 5.085, 5.318], [12.956, 12.193, 10.301], [11.344, 5.43, 10.054], [6.638, 11.768, 11.983], [5.386, 3.759, 13.826], [7.529, 11.623, 5.918], [12.596, 1.679, 11.095], [6.524, 8.909, 0.071], [9.983, 13.73, 12.527], [9.052, 13.17, 2.938], [1.646, 5.792, 10.467], [9.569, 3.247, 5.678], [12.794, 8.348, 8.507], [7.866, 3.497, 9.176], [7.504, 0.404, 10.129], [12.774, 5.734, 5.131], [1.939, 14.139, 2.254], [4.8, 13.098, 4.071], [10.844, 5.241, 2.399], [1.786, 10.112, 2.609]], "Se": [[9.358, 4.584, 11.014], [1.273, 0.404, 0.015], [13.917, 4.459, 13.577], [7.52, 8.542, 10.096], [0.19, 13.396, 3.694], [8.602, 12.34, 10.685], [9.317, 13.19, 5.459], [9.288, 1.97, 7.727], [4.737, 7.04, 7.576], [0.81, 10.324, 10.011], [6.816, 6.546, 13.196], [5.271, 13.739, 11.203], [11.95, 1.703, 13.432], [6.28, 11.183, 3.958], [7.967, 5.562, 7.756], [0.546, 8.341, 13.559], [10.919, 0.201, 10.284], [13.035, 3.709, 9.882], [8.858, 9.715, 13.502], [3.163, 11.107, 12.749], [6.318, 0.645, 3.113], [11.804, 3.841, 6.454], [12.174, 7.141, 11.502], [7.517, 7.83, 2.364], [14.054, 8.135, 2.866], [10.437, 6.593, 0.372], [3.326, 5.061, 13.183], [1.107, 2.479, 7.033], [6.884, 12.572, 0.071], [3.597, 12.453, 2.062], [12.524, 0.131, 7.168], [2.579, 1.747, 3.701], [3.277, 7.616, 10.842], [4.265, 1.58, 0.069], [11.017, 6.724, 8.069]], "Te": [[8.071, 1.847, 12.527], [1.994, 12.599, 7.151], [5.087, 4.727, 2.213], [11.218, 11.389, 2.673], [11.161, 10.001, 9.908], [4.765, 10.606, 9.143], [2.269, 5.759, 4.63], [0.677, 6.401, 8.123], [4.488, 3.233, 9.636], [6.198, 13.435, 7.397], [2.774, 9.727, 5.167], [12.486, 11.777, 12.945], [13.178, 4.288, 2.833], [8.576, 9.455, 6.702], [12.797, 9.833, 6.309], [8.844, 3.573, 1.878], [10.392, 6.813, 4.408], [3.649, 8.261, 1.647], [10.705, 1.261, 3.214], [0.74, 0.494, 10.664], [5.56, 3.297, 6.03]]}}, "run_times": ["melt and quench on a learned NEP in LAMMPS, and an anneal on PET-MAD-S 1.6, 6 runs (100 atoms): 1,076 to 1,292 s each on 4 vCPUs (AMD EPYC).", "r²SCAN+rVV10 relaxation in VASP, 6 runs (100 atoms): 594 to 1,185 s each on 16 vCPUs (AMD EPYC, Intel Xeon).", "r²SCAN response to a field in VASP, with no result, 2 runs: 89 to 97 s each on 16 vCPUs (AMD EPYC).", "r²SCAN+rVV10 elastic constants in VASP, 6 runs (100 atoms): 778 to 1,720 s each on 16 vCPUs (AMD EPYC, Intel Xeon).", "HSE06 levels in VASP, 4 runs (100 atoms): 203 to 407 s each on 16 vCPUs (AMD EPYC, Intel Xeon).", "r²SCAN optical spectrum in VASP, 4 runs (100 atoms): 381 to 871 s each on 16 vCPUs (AMD EPYC, Intel Xeon).", "r²SCAN response to a field in VASP, 2 runs (100 atoms): 2,502 to 3,904 s each on 16 vCPUs (AMD EPYC, Intel Xeon).", "r²SCAN+rVV10 force constants in VASP, 2 runs (100 atoms): 548 to 693 s each on 16 vCPUs (AMD EPYC)."]}